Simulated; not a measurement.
{"formula": "CdP15", "space_group": "P-1", "property": "relaxed structure and formation energy", "method": {"name": "r²SCAN+rVV10", "program": "dft", "known_error": "On layered crystals in our tests, it missed measured formation enthalpies by 0.08 eV per atom and volumes by 1.9% on average. Its competing phases and elements may have used any of our builds. Put on one zero, their energies agreed within 0.13 meV per atom in nine of ten, but about one magnetic run in fifty ended in another state."}, "notes": ["A learned potential took the relaxation's first steps, and DFT finished it. No distortion of lower symmetry was looked for, except any that an order of spins or orbitals brings, so the crystal may be unstable against one.", "The hull is built from a list of measured and predicted phases of these elements, in the same method. Most of those were relaxed by a learned potential and then loosely by DFT, which in a few left the potential's cell as it was.", "The states at the Fermi level are averaged over about 0.1 eV.", "A label such as P1 counts that element's sites, in the structure's order.", "The formation energy is relative to hcp Cd and black P (measured enthalpies usually start from red P or else from white P, which lies higher).", "Our list of phases has no other structure of this formula, so none was compared."], "caution": "Some of these results are doubtful; see the notes after them.", "values": {"formation_energy_eV_per_atom": 0.016, "energy_above_hull_meV_per_atom": 58, "cohesive_energy_eV_per_atom": 3.39, "band_gap_eV": 0.0, "states_at_fermi_level_per_eV_per_atom": 0.28, "unenhanced_sommerfeld_coefficient_mJ_per_K2_per_mol_of_atoms": 0.65, "density_g_per_cm3": 2.98, "volume_Å3_per_atom": 20.1, "magnetic_order": "none", "dimensions_of_bonding": 2, "is_polar": false, "nearest_neighbours_Å": {"P–P": 2.18, "Cd–P": 2.54}, "neighbours": {"Cd": "4 P at 2.54 to 2.86 Å [CdP₄, with angles of 94 to 137°]", "P1, P3, P6, P7, P8, P10 and P15": "3 P at 2.19 to 2.30 Å", "P2": "3 P (1 at 2.18, 1 at 2.23 and 1 at 2.30 Å) and 1 Cd at 2.64 Å", "P4": "3 P at 2.21 Å and 1 Cd at 2.86 Å", "P5, P12 and P14": "3 P at 2.18 to 2.45 Å", "P9": "3 P (1 at 2.18, 1 at 2.26 and 1 at 2.45 Å) and 1 Cd at 2.54 Å", "P11": "2 P at 2.18 and 2.21 Å (96° apart) and 1 Cd at 2.55 Å", "P13": "3 P (1 at 2.18, 1 at 2.21 and 1 at 2.22 Å)"}, "lowest_mixture_of_other_formulas": [{"formula": "P", "share_of_atoms": 0.688}, {"formula": "CdP4", "space_group": "P2_1/c", "share_of_atoms": 0.312, "formation_energy_eV_per_atom": -0.136, "structure_is_from": "the Materials Project"}], "energy_above_that_mixture_meV_per_atom": 58}, "structure": {"cell": {"a": 7.021, "b": 9.038, "c": 11.041, "alpha": 100.28, "beta": 99.5, "gamma": 106.57}, "sites": [["Cd", "2i", 0.1948, 0.2738, 0.5125], ["P", "2i", 0.0681, 0.4534, 0.2316], ["P", "2i", 0.0428, 0.8426, 0.3413], ["P", "2i", 0.1079, 0.2444, 0.8643], ["P", "2i", 0.1165, 0.6507, 0.6416], ["P", "2i", 0.1746, 0.8249, 0.0675], ["P", "2i", 0.1683, 0.502, 0.909], ["P", "2i", 0.2031, 0.0749, 0.1416], ["P", "2i", 0.2534, 0.689, 0.3519], ["P", "2i", 0.2631, 0.0715, 0.3481], ["P", "2i", 0.2623, 0.8857, 0.7754], ["P", "2i", 0.3768, 0.5595, 0.6394], ["P", "2i", 0.4227, 0.7738, 0.214], ["P", "2i", 0.4542, 0.5768, 0.842], ["P", "2i", 0.4254, 1, 0.6468], ["P", "2i", 0.4954, 0.1665, 0.0892]], "relaxed_in": "r²SCAN+rVV10", "before_relaxation": {"source": "a guess, made by putting other elements into another crystal's structure, and relaxing or resizing it with learned potentials", "space_group": "P-1", "cell": {"a": 7.252, "b": 9.269, "c": 11.77, "alpha": 100.83, "beta": 95.99, "gamma": 108.68}, "sites": [["Cd", "2i", 0.1765, 0.2871, 0.4934], ["P", "2i", 0.0414, 0.4603, 0.2231], ["P", "2i", 0.049, 0.8362, 0.3575], ["P", "2i", 0.1076, 0.2283, 0.8273], ["P", "2i", 0.1198, 0.6544, 0.6495], ["P", "2i", 0.1578, 0.8398, 0.0918], ["P", "2i", 0.1931, 0.4832, 0.8803], ["P", "2i", 0.2005, 0.085, 0.173], ["P", "2i", 0.2356, 0.6845, 0.3401], ["P", "2i", 0.2736, 0.0739, 0.3603], ["P", "2i", 0.2936, 0.8757, 0.7775], ["P", "2i", 0.3586, 0.564, 0.613], ["P", "2i", 0.3925, 0.7847, 0.2076], ["P", "2i", 0.4539, 0.5585, 0.7942], ["P", "2i", 0.4555, 0.9978, 0.6566], ["P", "2i", 0.4816, 0.1937, 0.1179]]}}, "notes_on_the_results": {"notes": ["The crystal's relaxation moved far from the starting structure.", "The strongest bonds, judged by their lengths, form layers, and the shortest contact between those is P–P at 3.10 Å.", "No lower state came from starting with parallel or opposed spins.", "Its Fermi level lies about 0.6 eV above a gap of about 0.9 eV, with 2 electrons between them for every 32 atoms."]}, "run_times": {"relaxation_and_ground_state": ["The learned potential PET-MAD, first guess at the structure, which DFT may not use (32 atoms): 19 s on 4 vCPUs (Intel Xeon).", "r²SCAN+rVV10 single point, 12 runs: from 15 s (32 atoms, 72 k-points, light settings) to 73 s (32 atoms, 60 k-points, spin-polarised, light settings) on 16 vCPUs, summing to 7.4 min.", "r²SCAN+rVV10 relaxation, 3 runs (32 atoms): from 35 s (140 k-points, 2 steps) to 2.0 min (60 k-points, 14 steps) on 16 vCPUs (Intel Xeon), summing to 3.5 min.", "r²SCAN+rVV10 single point with band energies (32 atoms, 80 k-points, bands at 214 k-points): 35 s on 16 vCPUs (AMD EPYC).", "Together these used 3.1 vCPU-hours."]}}